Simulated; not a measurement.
{"formula": "ZnGeF4", "space_group": "C2/c", "property": "orbital make-up of the electronic states", "method": {"name": "r²SCAN+rVV10, with Löwdin's projections of the states", "program": "our DFT code", "known_error": "In our tests on 61 crystals, our DFT code and VASP agreed within 0.05 eV on a centre and 1 point on a share nine times in ten, but another choice of orbitals often changes a share by 10 to 60% of itself, and typically moves a centre by 0.1 eV, or by 0.3 for an early metal's d and 0.7 for a metal's p."}, "notes": ["Our DFT code projects the states on free atoms' orbitals, made orthogonal by Löwdin's method, and our own script averages over energy, so counts and shares are approximate.", "A shell's centre is the mean energy of the middle 80% of its filled states, over all its element's atoms, and its marks are the means around their 10% and 90% points. Its count includes its share of the bonds, so a formally empty shell has one too.", "What a shell has below the lowest energy that is counted, as in the 2s bands of N, O and F, is left out, so its count can be short.", "In our tests against measurement (in arXiv:1505.05245 and arXiv:2007.11150), r²SCAN put the d states of Zn and Cd 1.6 to 3.2 eV too high.", "Energies are from the valence-band top, and states are counted down to −12 eV, or −17 for Zn 3d and Ge 4s. A shell may have gaps between its marks, so its centre is a mean and needn't be a level. Weight in a distant band can pull a mark far out, and the centre too.", "The shares of the highest filled and the lowest empty state are means over any states that are degenerate with them. Those within 0.3 eV can differ, since a flatter band nearby can outweigh that state.", "The rest of the states lies in shells that aren't named, such as most elements' outer s, or in no orbital, as between the atoms. Most metals' empty p shells aren't projected on, so their neighbours' counts and shares take in part of that weight.", "The remaining notes are on the crystal's structure and ground state.", "The gap of a halide in r²SCAN+rVV10 is typically 25 to 35% too narrow, by our tests."], "structure": {"cell": {"a": 6.722, "b": 13.923, "c": 4.52, "beta": 129.4}, "sites": [["Zn", "4e", 0, 0.1885, 0.25], ["Ge", "4e", 0, 0.5921, 0.25], ["F", "8f", 0.1464, 0.3041, 0.6452], ["F", "8f", 0.181, 0.1085, 0.6918]], "relaxed_in": "r²SCAN+rVV10", "starting_structure": "a calculated one from the Alexandria database"}, "values": {"filled_shells": {"Zn 3d": {"electrons_per_atom": 9.9, "centre_eV": -5.16, "lower_mark_eV": -6.8, "upper_mark_eV": -3.2}, "Ge 4s": {"electrons_per_atom": 1.7, "centre_eV": -4.55, "lower_mark_eV": -9.2, "upper_mark_eV": -0.5}, "Ge 4p": {"electrons_per_atom": 0.9, "centre_eV": -4.5, "lower_mark_eV": -7.1, "upper_mark_eV": -1.0}, "F 2p": {"electrons_per_atom": 5.7, "centre_eV": -4.79, "lower_mark_eV": -7.4, "upper_mark_eV": -2.9}}, "shares_within_0.3_eV_of_the_valence_band_top_percent": {"Ge 4s": 51, "F 2p": 35, "Ge 4p": 7, "Zn 3d": 3, "the rest": 3}, "shares_within_0.3_eV_of_the_conduction_band_bottom_percent": {"Ge 4p": 59, "F 2p": 11, "Ge 4s": 2, "the rest": 28}, "shares_of_the_highest_filled_state_percent": {"Ge 4s": 52, "F 2p": 36, "Ge 4p": 6, "Zn 3d": 4, "the rest": 2}, "shares_of_the_lowest_empty_state_percent": {"Ge 4p": 59, "F 2p": 10, "Ge 4s": 1, "the rest": 30}}, "ground_state": {"method": "r²SCAN+rVV10", "program": "our DFT code", "energy_above_hull_meV_per_atom": 136, "magnetic_order": "none"}, "run_times": {"this_property": ["Our DFT code, r²SCAN+rVV10 single point with density of states (12 atoms, 6×6×6 k-mesh, 13×13×13 k-mesh for the density of states): 23 s on 16 vCPUs (AMD EPYC)."]}}